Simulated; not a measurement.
{"formula": "Ag3HS2", "space_group": "R-3m", "property": "spin–orbit splittings at the band edges", "method": {"name": "r²SCAN with spin–orbit coupling", "program": "dft", "known_error": "In our tests on 11 semiconductors with no atom heavier than tellurium, r²SCAN's split-off energies were typically 5% under the measured ones (in Carrier and Wei, arXiv:cond-mat/0403409), while its gaps are usually too narrow, and its spin splittings have had only one test against measurement (Sakano et al., arXiv:1205.3005)."}, "notes": ["The bands, and so the gap, were made self-consistent with spin–orbit coupling, with no atom moved.", "The crystal has an inversion, which with time reversal keeps every level twofold, so no band's spins are split.", "Coordinates of k are in the reciprocal axes of the conventional cell.", "The remaining notes are on the crystal's structure and ground state.", "r²SCAN puts Cu's and Ag's filled d levels too high, so such a compound's gap is typically 0.6 to 1.1 eV too narrow, and can close."], "values": {"r²SCAN_gap_without_the_coupling_eV": 1.87, "r²SCAN_gap_with_the_coupling_eV": 1.87, "valence_top_at": "near k = (0.01, 0.01, 1.02)", "conduction_bottom_at": "Γ", "valence_spin_splitting_meV": 0, "valence_spin_splitting_coefficient_α_eV_Å": 0, "conduction_spin_splitting_meV": 0, "conduction_spin_splitting_coefficient_α_eV_Å": 0}, "structure": {"cell": {"a": 7.649, "c": 7.308}, "sites": [["Ag", "9d", 0.5, 0, 0.5], ["H", "3b", 0, 0, 0.5], ["S", "6c", 0, 0, 0.2793]], "relaxed_in": "r²SCAN", "starting_structure": "a calculated one, made by putting other elements into a structure from the Materials Project or the Crystallography Open Database and relaxing it with the learned potential PET-OMat"}, "ground_state": {"method": "r²SCAN", "program": "dft", "energy_above_hull_meV_per_atom": 31, "magnetic_order": "none"}, "notes_on_the_results": {"notes": ["Without the coupling, neither edge is a threefold level that lies clear of the other bands, so no split-off energy is given."]}, "run_times": {"this_property": ["r²SCAN+SOC single point with band energies (6 atoms, 100 k-points, with a search for the band edges over many further k-points): 11 s on 16 vCPUs (Intel Xeon)."]}}